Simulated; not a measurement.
{"material": "amorphous SiO₂/largely crystalline HfO₂ with an oxide layer of 75% Nb and 25% Ac", "family": "dipole layers between amorphous silica and largely crystalline hafnia", "design": {"dopant": "Ac", "codopant": "Nb", "share": 75}, "added_cations_1e14_per_cm2": {"Ac": 1.81, "Nb": 5.44}, "method": "Learned potentials made this structure. NEP89 quenched the two films, and PET-MAD relaxed them, and then, with every mass set to 25 u, melted the middle of the stack at 5000 K, held it at 3200 K for 4.5 ps, cooled it to 1400 K in 9 ps and then to 100 K, and relaxed it. r²SCAN at 500 eV (PAW, Γ point, dipole correction) then relaxed it for up to 12 steps, towards 0.12 eV/Å. Atoms tagged 0 stayed where the potentials put them, and those tagged 2 moved as one body. The undoped stacks' and crystalline oxides' values were calculated beforehand in the DFT code, with the same PAW files. A threshold shift is the vacuum step of a blank, which is the same stack with a layer of HfO₂, less this stack's.", "check_against_measurements": "This method missed its check: for six elements, differences between mean shifts were 0.32 V off, where 0.25 was allowed and predicting no change gives 0.44. That supports a large change's direction, and not its size. The other quantities are unchecked. No measured shift was compared for Ac. No measured shift was compared for Nb.", "limits": "There is no silicon channel, gate metal or fixed charge, and the layer was put at the interface by hand. The potentials have no explicit long-range electrostatics. PET-MAD's energies favour large dipoles more than r²SCAN's do, so it probably exaggerates differences between layers. The slab's free faces can set its gap. The melt's height is fixed by an assumed volume for each oxide, which the added thickness mostly repeats.", "note": "This is one small glass. Its step scatters from glass to glass by 0.6 to 1.2 V, depending on the layer, so only the mean of many is a prediction. A state's shares are as the DFT code divides it among the atoms, and another division would give other shares.", "zero_of_the_shifts": "The blank only adds HfO₂ to HfO₂, which should shift nothing, yet its vacuum step lies 0.26 ± 0.05 V from that of the stack with no layer, for an unknown cause. So the zero of these shifts is unsure by about that much, and those from the blank were mostly more negative than the measured ones. This layer's mean shift is negative from the blank and positive from the stack with no layer, so the calculation doesn't show which way it moves a threshold.", "threshold_shift_of_all_cells_V": {"mean": -0.181, "standard_error": 0.074, "cells": 128, "mean_from_the_stack_with_no_layer": 0.084}, "r2SCAN": {"vacuum_step_hafnia_less_silica_eV": -2.401, "slab_gap_eV": 3.1, "highest_filled_state_shares": {"O": 0.95, "Si": 0.03, "Hf": 0.0, "Nb": 0.0, "Ac": 0.02}, "lowest_empty_state_shares": {"O": 0.31, "Si": 0.0, "Hf": 0.05, "Nb": 0.63, "Ac": 0.0}, "threshold_shift_V": 1.049, "largest_force_left_eV_per_angstrom": 0.079, "dopants": {"Ac": {"effective_coordination_number": 5.31, "oxygen_bond_angstrom": 2.494, "share_of_its_oxygens_on_Si": 0.18, "share_of_its_oxygens_on_Hf": 0.45}, "Nb": {"effective_coordination_number": 4.74, "oxygen_bond_angstrom": 1.93, "share_of_its_oxygens_on_Si": 0.07, "share_of_its_oxygens_on_Hf": 0.63}}, "Si_O_Si_bridges": 46, "oxygens_on_one_Si": 4, "O_O_bonds": 0}, "structure_from_the_learned_potentials": {"cell_angstrom": [10.5, 10.5, 30.0], "elements": "O O O O Si O O Si O Si O Si O O O O O Si Si O O Si Si Si O Si O O O Si O O O Si Si O O O Si O Si O O Si O Si O O Si O O O O O Si O O O O O O Si O Si Si O O O Si O O Si O O Hf O O O O O Hf O Hf Hf O O O Hf Hf O Hf Hf O O Hf Hf O O O O O O O O O Hf O O Hf Hf O O O O O O O Hf O O O Hf Hf Hf O Hf Hf O O O Hf O O O Hf O O O Hf O Hf O Hf O O O Nb O O Ac Nb O O O Ac O O O O Nb O Nb O O O O Nb Nb O O", "tags": "11101010110011101010101001111111010100000111000000000001100111001111000111221212221211212222211111112212122121221211212111211122221221122111212211111111111111111111111111", "positions_angstrom": [[2.198, 6.488, 11.804], [7.871, 8.386, 9.828], [9.598, 2.666, 12.178], [5.884, 2.443, 5.694], [9.797, 1.754, 10.854], [0.564, 1.267, 5.608], [7.014, 1.815, 12.272], [8.22, 1.629, 8.494], [8.584, 5.95, 9.603], [3.808, 6.145, 11.791], [4.979, 0.571, 7.459], [3.121, 4.092, 7.876], [10.454, 4.105, 15.761], [0.418, 9.014, 10.068], [9.481, 0.257, 11.259], [8.508, 2.124, 5.454], [1.203, 9.942, 12.51], [9.2, 8.319, 6.071], [1.387, 8.075, 9.2], [8.0, 7.351, 5.465], [5.726, 0.791, 10.154], [5.835, 0.018, 8.712], [7.867, 8.44, 11.473], [1.862, 1.843, 8.971], [3.276, 1.653, 5.825], [4.294, 7.847, 9.27], [8.557, 2.218, 9.926], [3.33, 4.822, 9.283], [10.018, 5.754, 11.719], [0.967, 5.764, 11.0], [7.694, 4.354, 11.592], [0.962, 6.532, 9.558], [7.012, 6.582, 7.742], [8.453, 5.729, 11.215], [3.934, 6.487, 6.363], [2.878, 8.494, 9.671], [9.583, 1.3, 7.69], [5.411, 6.386, 5.669], [4.66, 1.943, 6.643], [0.157, 7.94, 5.422], [6.974, 6.236, 6.14], [9.356, 8.534, 12.173], [3.048, 2.273, 10.084], [8.025, 3.051, 12.482], [1.915, 0.639, 7.879], [9.534, 1.0, 6.087], [1.792, 3.168, 8.008], [2.84, 7.321, 5.504], [8.152, 7.243, 8.702], [7.395, 0.229, 8.306], [2.162, 9.77, 5.618], [4.149, 7.168, 7.805], [7.429, 4.682, 5.822], [3.195, 5.057, 6.588], [1.643, 8.293, 6.001], [4.736, 0.525, 12.645], [4.623, 6.903, 10.582], [9.048, 9.944, 5.82], [7.467, 2.858, 7.736], [7.52, 6.891, 11.879], [3.945, 4.494, 11.68], [6.056, 0.559, 11.758], [4.41, 3.12, 7.732], [1.981, 0.748, 6.234], [2.98, 3.842, 10.555], [0.636, 1.715, 9.989], [5.398, 8.994, 9.009], [1.424, 4.2, 10.896], [7.337, 3.072, 6.128], [9.196, 7.953, 7.674], [1.437, 8.235, 7.598], [10.498, 9.534, 11.563], [6.82, 10.39, 16.269], [2.248, 1.063, 18.998], [2.194, 0.493, 24.15], [0.441, 6.891, 24.575], [5.808, 3.398, 19.077], [2.197, 9.74, 22.566], [7.326, 3.448, 16.94], [5.695, 9.747, 22.563], [9.193, 0.494, 24.148], [5.694, 7.22, 22.764], [9.175, 10.028, 20.454], [5.694, 0.497, 24.147], [0.406, 5.879, 20.728], [5.712, 0.952, 18.903], [5.694, 1.97, 22.757], [5.678, 10.002, 20.442], [7.445, 8.334, 23.046], [7.445, 4.451, 24.52], [5.694, 5.746, 24.152], [0.446, 3.079, 23.048], [3.945, 4.45, 24.523], [0.511, 3.349, 20.866], [7.482, 2.079, 19.294], [9.195, 4.781, 20.448], [2.391, 2.356, 14.988], [9.211, 6.183, 18.872], [4.102, 3.331, 17.217], [1.157, 10.197, 16.011], [0.444, 4.449, 24.52], [9.195, 7.215, 22.754], [0.386, 0.67, 20.518], [7.447, 6.894, 24.574], [7.419, 8.613, 20.816], [7.445, 3.083, 23.046], [2.194, 7.212, 22.76], [0.476, 8.638, 20.842], [3.943, 8.332, 23.05], [1.908, 3.546, 16.329], [7.444, 9.701, 24.522], [0.443, 9.699, 24.517], [9.187, 8.708, 18.94], [2.194, 1.962, 22.759], [5.432, 5.445, 15.757], [3.986, 0.644, 20.713], [3.942, 6.892, 24.578], [7.529, 7.399, 19.062], [9.195, 1.965, 22.759], [7.389, 5.892, 20.571], [3.931, 8.609, 20.875], [2.143, 4.782, 20.441], [3.944, 3.083, 23.048], [3.887, 7.332, 19.164], [4.011, 5.872, 20.614], [2.224, 10.074, 20.461], [2.194, 5.743, 24.152], [5.694, 4.498, 22.565], [3.944, 1.642, 24.574], [3.946, 9.7, 24.524], [5.72, 4.785, 20.53], [7.443, 1.644, 24.572], [9.192, 9.743, 22.564], [3.881, 3.338, 20.827], [3.982, 2.107, 19.203], [9.195, 4.492, 22.562], [0.444, 1.64, 24.578], [2.142, 6.243, 18.979], [0.409, 7.345, 19.189], [7.335, 7.933, 17.141], [9.194, 5.745, 24.146], [3.863, 7.397, 17.119], [0.445, 8.328, 23.046], [2.196, 4.491, 22.567], [0.596, 7.877, 17.194], [5.603, 8.635, 18.879], [3.899, 6.676, 15.125], [4.299, 6.528, 13.278], [2.623, 8.162, 14.98], [9.163, 9.74, 16.571], [5.666, 9.065, 16.677], [5.684, 5.88, 18.562], [2.711, 5.318, 15.589], [8.024, 3.557, 14.049], [2.836, 0.297, 13.935], [2.016, 3.547, 18.801], [0.562, 2.169, 17.313], [9.158, 1.433, 15.493], [5.373, 8.167, 15.121], [5.654, 4.402, 17.214], [7.458, 0.66, 20.73], [0.463, 2.162, 19.123], [3.897, 9.987, 16.725], [7.472, 3.349, 20.933], [9.233, 3.315, 19.044], [6.862, 9.618, 11.923], [2.188, 8.881, 16.716], [8.869, 3.164, 15.667], [2.319, 8.808, 18.862], [9.061, 0.823, 18.703]]}, "structure_after_r2SCAN": {"cell_angstrom": [10.5, 10.5, 30.0], "elements": "O O O O Si O O Si O Si O Si O O O O O Si Si O O Si Si Si O Si O O O Si O O O Si Si O O O Si O Si O O Si O Si O O Si O O O O O Si O O O O O O Si O Si Si O O O Si O O Si O O Hf O O O O O Hf O Hf Hf O O O Hf Hf O Hf Hf O O Hf Hf O O O O O O O O O Hf O O Hf Hf O O O O O O O Hf O O O Hf Hf Hf O Hf Hf O O O Hf O O O Hf O O O Hf O Hf O Hf O O O Nb O O Ac Nb O O O Ac O O O O Nb O Nb O O O O Nb Nb O O", "tags": "11101010110011101010101001111111010100000111000000000001100111001111000111221212221211212222211111112212122121221211212111211122221221122111212211111111111111111111111111", "positions_angstrom": [[2.27, 6.453, 11.841], [7.833, 8.387, 9.804], [9.668, 2.683, 12.156], [5.884, 2.443, 5.694], [9.814, 1.745, 10.849], [0.564, 1.267, 5.608], [7.096, 1.816, 12.256], [8.22, 1.629, 8.494], [8.619, 5.97, 9.615], [3.876, 6.095, 11.766], [4.979, 0.571, 7.459], [3.121, 4.092, 7.876], [10.686, 3.984, 15.739], [0.425, 9.09, 9.992], [9.504, 0.267, 11.315], [8.508, 2.124, 5.454], [1.204, 9.819, 12.497], [9.2, 8.319, 6.071], [1.402, 8.099, 9.197], [8.0, 7.351, 5.465], [5.752, 0.802, 10.149], [5.835, 0.018, 8.712], [7.869, 8.422, 11.439], [1.862, 1.843, 8.971], [3.276, 1.653, 5.825], [4.303, 7.843, 9.265], [8.572, 2.205, 9.926], [3.324, 4.829, 9.277], [10.053, 5.758, 11.747], [1.009, 5.772, 11.036], [7.744, 4.359, 11.608], [0.982, 6.572, 9.614], [7.012, 6.582, 7.742], [8.492, 5.737, 11.225], [3.934, 6.487, 6.363], [2.893, 8.496, 9.69], [9.583, 1.3, 7.69], [5.411, 6.386, 5.669], [4.66, 1.943, 6.643], [0.157, 7.94, 5.422], [6.974, 6.236, 6.14], [9.382, 8.48, 12.066], [3.059, 2.269, 10.062], [8.098, 3.052, 12.479], [1.915, 0.639, 7.879], [9.534, 1.0, 6.087], [1.792, 3.168, 8.008], [2.84, 7.321, 5.504], [8.152, 7.243, 8.702], [7.395, 0.229, 8.306], [2.162, 9.77, 5.618], [4.149, 7.168, 7.805], [7.429, 4.682, 5.822], [3.195, 5.057, 6.588], [1.643, 8.293, 6.001], [4.827, 0.533, 12.63], [4.656, 6.883, 10.558], [9.048, 9.944, 5.82], [7.467, 2.858, 7.736], [7.525, 6.883, 11.875], [3.99, 4.446, 11.65], [6.132, 0.573, 11.737], [4.41, 3.12, 7.732], [1.981, 0.748, 6.234], [2.993, 3.832, 10.537], [0.649, 1.694, 9.99], [5.394, 8.999, 9.01], [1.447, 4.204, 10.902], [7.337, 3.072, 6.128], [9.196, 7.953, 7.674], [1.437, 8.235, 7.598], [10.508, 9.516, 11.51], [7.103, 10.226, 16.292], [2.53, 0.864, 18.956], [2.481, 0.309, 24.1], [0.729, 6.707, 24.524], [6.085, 3.202, 19.03], [2.485, 9.556, 22.516], [7.598, 3.288, 16.932], [5.982, 9.563, 22.512], [9.48, 0.31, 24.098], [5.982, 7.036, 22.713], [9.459, 9.839, 20.398], [5.981, 0.313, 24.096], [0.689, 5.682, 20.68], [6.0, 0.757, 18.861], [5.981, 1.786, 22.706], [5.966, 9.821, 20.395], [7.733, 8.15, 22.996], [7.732, 4.267, 24.469], [5.981, 5.562, 24.101], [0.733, 2.895, 22.998], [4.233, 4.266, 24.473], [0.8, 3.153, 20.827], [7.764, 1.893, 19.242], [9.474, 4.601, 20.397], [2.58, 2.247, 14.957], [9.494, 5.992, 18.829], [4.364, 3.15, 17.187], [1.451, 10.057, 16.046], [0.732, 4.265, 24.469], [9.482, 7.031, 22.703], [0.674, 0.475, 20.476], [7.735, 6.71, 24.523], [7.709, 8.428, 20.776], [7.732, 2.899, 22.995], [2.482, 7.028, 22.71], [0.756, 8.448, 20.804], [4.23, 8.148, 23.0], [2.133, 3.42, 16.294], [7.732, 9.517, 24.471], [0.73, 9.515, 24.467], [9.468, 8.521, 18.885], [2.482, 1.778, 22.708], [5.683, 5.271, 15.718], [4.274, 0.46, 20.663], [4.23, 6.708, 24.528], [7.818, 7.213, 19.015], [9.483, 1.781, 22.708], [7.67, 5.709, 20.531], [4.224, 8.423, 20.843], [2.434, 4.595, 20.393], [4.231, 2.899, 22.998], [4.174, 7.138, 19.126], [4.303, 5.682, 20.576], [2.513, 9.892, 20.418], [2.481, 5.559, 24.101], [5.981, 4.314, 22.514], [4.231, 1.458, 24.524], [4.233, 9.516, 24.473], [6.009, 4.591, 20.469], [7.73, 1.46, 24.522], [9.479, 9.559, 22.513], [4.165, 3.144, 20.78], [4.265, 1.914, 19.145], [9.482, 4.308, 22.512], [0.732, 1.456, 24.527], [2.428, 6.051, 18.943], [0.69, 7.155, 19.143], [7.609, 7.743, 17.102], [9.481, 5.561, 24.095], [4.134, 7.208, 17.095], [0.732, 8.145, 22.995], [2.484, 4.307, 22.517], [0.887, 7.719, 17.177], [5.892, 8.442, 18.852], [4.158, 6.532, 15.095], [4.457, 6.428, 13.234], [2.883, 8.023, 14.97], [9.478, 9.551, 16.497], [5.958, 8.891, 16.664], [5.964, 5.687, 18.522], [2.97, 5.181, 15.558], [8.149, 3.511, 14.058], [2.932, 0.129, 13.85], [2.295, 3.358, 18.77], [0.829, 1.994, 17.286], [9.395, 1.338, 15.445], [5.618, 8.022, 15.099], [5.914, 4.216, 17.156], [7.744, 0.475, 20.683], [0.737, 1.968, 19.083], [4.185, 9.797, 16.788], [7.755, 3.161, 20.884], [9.519, 3.139, 19.007], [6.922, 9.629, 11.915], [2.498, 8.739, 16.718], [9.095, 3.06, 15.607], [2.608, 8.608, 18.85], [9.367, 0.644, 18.685]]}, "run_times": ["melt and quench of 2 cells with the learned potential PET-MAD, 64 runs (170 atoms): 3,037 to 6,193 s each on 4 vCPUs (AMD EPYC, Intel Xeon).", "r²SCAN relaxation, 128 runs (170 atoms): 350 to 2,711 s each on 16 vCPUs (AMD EPYC, Intel Xeon).", "HSE06 single point, 4 runs (170 atoms): 1,071 to 3,193 s each on 16 vCPUs (AMD EPYC, Intel Xeon)."]}